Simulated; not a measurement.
{"film": "amorphous InGaZnO₄", "defect": "one added H", "method": "Plane-wave PAW DFT in VASP 6.6.1, with the potentials In_d, Ga_d_GW, Zn, O and H, at 450 eV, in a periodic amorphous cell of about 72 metal atoms, made self-consistent at the one k-point (¼, ¼, ¼). Each run begins with a rough one in PBEsol, which in a charged cell gives a BRMIX warning, as it starts from neutral atoms. Every run is a single point at a structure that r²SCAN relaxed in our DFT code, in a cell that a learned potential had quenched. A defect's structure is a minimum from a search about one site. It needn't be the lowest there, nor its charge the stable one. The cell has one defect for about 100 O, and a uniform background cancels any charge. Its O are matched to the perfect film's by the least movement, which also names any vacant site, and a distance from the defect is from the nearest of that site and its H. r²SCAN and LAK are meta-GGAs, and HSE06 is a screened hybrid. A shift is a core electron's binding energy, as XPS sees it, less its element's mean in the perfect cell. An initial-state shift has no hole, and is that of the depth of r²SCAN's 1s level, for the metals too. A shift with the hole comes from the cost in total energy of taking an electron from one atom's O 1s, In 3d, Ga 2p or Zn 2p shell and out of the cell, while the valence electrons relax, without spin, and the atoms and the other core electrons are held. That cost less the 1s level's depth is set against its mean over eight O, or two atoms of that metal, drawn at random from the perfect cell, and the difference is added to the initial-state shift. A defect's cell is aligned with the perfect one on the levels of the half of the atoms that lie furthest from the defect. The atoms described are any hydroxyl's O, the nearest metal to any H on metal and, where electrons are trapped, the nearby metal or pair of metals whose spheres gain most s electrons in r²SCAN. Beside an H, those must also match the metals that hold the electrons in our DFT code. If that leaves no O or no metal, the most changed one is added, which is that within 4 Å whose 1s level the defect moves most, up or down. In, Ga and Zn count as bonded to O within 2.65, 2.35 and 2.5 Å, and to H within 2.45, 2.2 and 2.25, and H to O within 1.3.", "film's_making": "The film is modelled by 8 cubic, periodic and stoichiometric cells of 168 atoms, with no surface and no hydrogen of their own. A learned potential cooled each from a melt, at 10 K/ps from 1,900 to 700 K, at no pressure. r²SCAN relaxed the cells to zero pressure, though a cube keeps a shear stress of about 1 GPa, and aged them: it put a vacancy (neutral, and +2) or a proton at each O, or a hydride beside each metal atom, relaxed, undid that and relaxed again, and kept any form that was over 0.04 eV lower with no O–O or metal–metal bond. A wider search can still find lower ones. A sputtered or ALD film isn't made so, and its structure may differ.", "known_errors": "An initial-state shift can have the wrong sign beside a defect: in our first 450 or so defects, r²SCAN's hole added 0.4 to 1.0 eV at a hydroxyl, and took 0.3 to 1.0 eV from a metal with trapped electrons, 0.2 ± 0.1 from a hydride's metal and 0.1 ± 0.2 from an O beside a vacancy. Beside a charged defect that was alone, with no free carriers, the shifts would be roughly 0.2 eV higher for each positive charge and lower for each negative one, which can be 100% of them, and that isn't added. The few drawn atoms leave the zero of the shifts with a hole unsure by about 0.04 eV, or 8% of a shift of 0.5 eV. In five defects' cells, a cutoff of 600 eV or four k-points moved r²SCAN's shifts by at most 0.01 eV, or 2% of their mean size. Between gases, such shifts were within about 5% of those of PySCF with all electrons, though each metal had only two or three gases. No larger cell was tried, and no second code has repeated a film.", "lab_check": "Against hydroxyls' measured O 1s shifts in eight crystalline hydroxides and oxyhydroxides, r²SCAN's were 14% (0.16 eV) off on average, mostly too small, which passes our bar of 25%. LAK's and HSE06's were 12% off. In amorphous InGaZnO₄, ZnGa₂O₄ and ZnAl₂O₄, seven separations of O 1s from a metal's line, less the same in that metal's own oxide, were 92% (0.23 eV) off in r²SCAN, which misses that bar, though the sources themselves scatter by 0.1 to 0.3 eV. The shifts of metal–metal bonds in GaSe and InSe had the right sign and were 33% too small, but are too few for a test. No shift at a vacancy or a hydride was checked.", "series": "XPS shifts: added H atoms in amorphous InGaZnO₄", "cell": {"name": "cell 8, site 111", "atoms_with_no_defect": "In24 Ga24 Zn24 O96", "side_Å": 12.92, "film's_density_g/cm³": 5.84}, "charge": "−1", "hydrogen_is": "a hydroxyl", "atoms_within_4_Å_of_the_defect_or_described_below,_by_their_numbers_in_this_cell,_xyz_in_Å": "H 168: 0.00 0.00 0.00; O 159: -0.03 0.31 0.92; O 153: -0.73 1.24 -1.53; O 131: -0.92 -1.92 -0.44; Zn 51: -1.55 -1.21 1.24; In 15: 0.31 2.40 0.11; Zn 50: 1.64 -0.16 1.80; Zn 48: -1.46 -0.67 -1.90; Zn 60: 0.91 -2.66 -0.04; O 135: 2.10 0.07 -2.34; O 77: 1.57 -2.23 1.74; O 103: 2.44 2.15 -0.20; O 91: -1.76 2.79 0.60; O 111: -3.24 -0.35 1.35; O 160: 3.39 -0.11 1.02; Zn 58: 3.40 0.38 -0.92; In 12: -2.77 2.00 -1.20; O 130: 1.97 -2.58 -1.63; Ga 36: 1.40 -1.51 -2.99; O 117: -0.41 -1.42 -3.35; O 116: -3.26 -0.01 -1.83; Zn 49: -0.34 1.78 -3.29; O 136: -1.12 -1.94 3.04; O 92: 1.54 0.84 3.43; Zn 57: 5.76 0.89 -1.48", "about_this_form": ["In r²SCAN this form's highest filled level lies over the conduction edge or within 0.3 eV of it, so in a larger cell the band may take its electrons.", "Its H is bonded as at charge +1, and metals nearby trap the two further electrons. Except in Ga-rich films with no In, such forms nearly always lie over their site's form at +1 in HSE06, even with the Fermi level at the conduction edge.", "The film doesn't go back once this defect is undone, so its changes include a lasting rearrangement."], "atoms": [{"line": "O 1s of atom 159", "is": "a hydroxyl's O", "neighbours_(and_how_many_O_each_metal_has)": "Zn at 1.95 Å (4 O), Zn at 2.17 Å (4 O), In at 2.27 Å (6 O); H at 0.972 Å", "from_the_defect_Å": 0.97, "in_the_perfect_film": "Zn at 1.87 Å (4 O), Zn at 1.90 Å (4 O), In at 2.06 Å (6 O)", "moved_from_there_Å": 0.14, "initial-state_shift_in_r²SCAN_eV": 1.14, "of_which_the_change_from_the_perfect_film_eV": 1.83, "shift_with_the_hole_eV": {"r²SCAN": 1.67, "LAK": 1.8, "HSE06": 1.67}}, {"line": "Zn 2p of atom 58", "is": "a metal with a share of the trapped electrons", "neighbours": "O at 1.95, 2.00 and 2.14 Å; nearest metal Zn at 2.48 Å", "from_the_defect_Å": 3.54, "in_the_perfect_film": "O at 1.92, 1.95, 2.02 and 2.13 Å; nearest metal Zn at 2.66 Å", "moved_from_there_Å": 0.2, "s_electrons_gained_in_r²SCAN": 0.1, "initial-state_shift_in_r²SCAN_eV": 0.38, "of_which_the_change_from_the_perfect_film_eV": 0.43, "shift_with_the_hole_eV": {"r²SCAN": -0.63, "LAK": -0.72, "HSE06": -0.82}}, {"line": "Zn 2p of atom 57", "is": "a metal with a share of the trapped electrons", "neighbours": "O at 1.94, 2.03 and 2.13 Å; nearest metal Zn at 2.48 Å", "from_the_defect_Å": 6.02, "in_the_perfect_film": "O at 1.91, 1.95, 1.99 and 2.07 Å; nearest metal In at 3.00 Å", "moved_from_there_Å": 1.07, "s_electrons_gained_in_r²SCAN": 0.06, "initial-state_shift_in_r²SCAN_eV": 0.13, "of_which_the_change_from_the_perfect_film_eV": 0.18, "shift_with_the_hole_eV": {"r²SCAN": -0.87, "LAK": -0.95, "HSE06": -1.06}}], "other_atoms_within_4_Å": {"columns": "the atom (and its neighbours), its distance from the defect in Å, its initial-state shift in r²SCAN, and the change in that from the perfect film, in eV", "rows": ["O 153 (In2Zn2) 2.10 0.10 0.20", "O 131 (Zn4) 2.17 0.37 0.23", "Zn 51 (4 O) 2.33 0.48 0.59", "In 15 (6 O) 2.42 -0.22 0.34", "Zn 50 (4 O) 2.44 0.09 0.52", "Zn 48 (4 O) 2.49 0.20 0.33", "Zn 60 (4 O) 2.81 0.37 0.17", "O 135 (Ga2Zn) 3.14 0.11 0.03", "O 77 (InGaZn2) 3.23 0.72 0.21", "O 103 (InZn3) 3.26 -0.28 0.21", "O 91 (In4) 3.36 -0.14 0.22", "O 111 (In2Zn2) 3.53 0.25 -0.01", "O 160 (InZn3) 3.54 -0.20 0.12", "In 12 (5 O, was 6 O) 3.62 0.03 -0.10", "O 130 (Ga2Zn2, was Ga2Zn) 3.63 0.10 0.05", "Ga 36 (4 O) 3.63 -0.09 0.07", "O 117 (Ga2Zn) 3.66 0.46 0.15", "O 116 (InZn3) 3.73 0.02 -0.25", "Zn 49 (4 O) 3.76 0.33 0.18", "O 136 (Ga2Zn) 3.78 0.87 0.18", "O 92 (InGaZn) 3.85 -0.01 0.27"]}, "initial-state_shifts_in_r²SCAN_of_the_cell's_95_O_other_than_a_hydroxyl's": {"mean_change_from_the_perfect_film_of_the_13_within_4_Å_eV": 0.12, "greatest_eV": {"here": 1.02, "at_the_same_sites_in_the_perfect_film": 0.99}, "number_over_+0.8_eV": {"here": 2, "at_the_same_sites_in_the_perfect_film": 1}}, "rough_addition_to_the_shifts_beside_the_defect_if_it_were_alone,_with_no_background_or_free_carriers,_as_a_point_charge_in_the_film's_calculated_static_permittivity_eV": -0.2, "mean_seconds_for_one_hole_on_16_vCPUs,_with_the_last_two_starting_from_r²SCAN's_orbitals": {"the start in PBEsol": 319, "r²SCAN": 473, "LAK": 518, "HSE06": 3053}, "run_times": ["r²SCAN ground state, with core levels and field gradients, in VASP, 2 runs (168 to 169 atoms): 492 to 899 s each on 16 vCPUs (AMD EPYC, Intel Xeon).", "single points with a core hole in r²SCAN, then LAK, then HSE06, in VASP, 3 runs (169 atoms): 3,282 to 5,113 s each on 16 vCPUs (AMD EPYC).", "LAK ground state, with core levels and field gradients, in VASP (169 atoms): 712 s on 16 vCPUs (Intel Xeon).", "HSE06 ground state, with core levels and field gradients, in VASP (169 atoms): 4,186 s on 16 vCPUs (AMD EPYC)."]}